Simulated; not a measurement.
{"formula": "NiRu2IrAl4", "space_group": "R-3m", "property": "optical response and colour of a metal", "method": {"name": "r²SCAN", "program": "dft", "known_error": "In our tests on 21 metals, its reflectance near 633 nm missed the measured one by 4 percentage points in the median, but by 19 to 28 in copper, TiN and AuAl₂, and in an earlier test by 38 in VN."}, "notes": ["The spectrum is that of independent particles, without local fields or spin–orbit coupling. The free electrons' damping isn't calculated, but taken as 0.1 eV. The transitions between bands are smeared by 0.1 eV, and their lifetimes, which would smooth peaks and dips, are left out.", "A reflectance is a flat surface's at normal incidence, and the colour is that of its mirror reflection in daylight. They and ε are means over polarisations. The film is free-standing and has that mean ε, and the sunlight is AM1.5G. The sphere is far smaller than the wavelength, and a value for a range is a mean over photon energy.", "The lowest plasmon is taken as the first energy at which ε₁ rises through zero with an ε₂ under 2, or under 5 if that zero is sharp. The strongest peak of energy loss can lie far higher. Over 8 eV ε₁ often grazes zero, so the plasmon can be many eV wide, and another zero could have counted. Its energy hasn't been tested against measurement."], "structure": {"cell": {"a": 4.179, "c": 20.446}, "sites": [["Ni", "3a", 0, 0, 0], ["Ru", "6c", 0, 0, 0.2523], ["Ir", "3b", 0, 0, 0.5], ["Al", "6c", 0, 0, 0.1241], ["Al", "6c", 0, 0, 0.3745]], "relaxed_in": "r²SCAN", "starting_structure": "a calculated one from the Alexandria database"}, "values": {"unscreened_plasma_energy_of_free_electrons_eV": 5.04, "least_unscreened_plasma_energy_over_polarisations_eV": 4.95, "polarisation_of_plasmon_and_onset": "none, as they are those of the mean ε", "lowest_plasmon_eV": 21.9, "interband_onset_eV": null, "reflectance_percent": {"450 nm": 45, "550 nm": 46, "633 nm": 46, "650 nm": 46}, "permittivity_at_633_nm": {"ε1": 2.7, "ε2": 15}, "interband_ε2": {"0.5 eV": 19, "0.75 eV": 19, "1 eV": 20, "1.25 eV": 19, "1.5 eV": 17, "2 eV": 15, "3 eV": 9.9, "5 eV": 6.5}, "colour_CIELAB": {"L*": 74, "a*": -1, "b*": 2, "C*": 3}, "sunlight_absorbed_by_an_opaque_piece_percent": 47, "daylight_through_a_10_nm_film_percent": 30, "width_of_hyperbolic_range_eV": 0.0, "absorption_of_a_small_sphere_in_water_um2_per_um3": {"400 to 700 nm": 17, "700 to 1350 nm": 7.6}, "mean_interband_ε2_from_800_to_2500_nm": 19}, "ground_state": {"method": "r²SCAN", "program": "dft", "energy_above_hull_meV_per_atom": 7, "magnetic_order": "none"}, "notes_on_the_results": {"notes": ["The free electrons' plasma energy is 5.04 eV (5.1 across c and 4.9 along c). The mean ε₁ first rises through zero at 1.62 eV, but with an ε₂ of 16 that is too damped to count as a plasmon. The lowest zero that is sharp, or has little loss, is the plasmon at 21.90 eV.", "Up to 8 eV, the mean ε₂ of the transitions between bands has a local peak of 10 at 7.0 eV. It is already over 1 at 0.3 eV, the lowest energy that is looked at, so no onset is given. A clear window, in which it stays under 1 just above the plasmon, is looked for only where the plasmon lies under 5 eV.", "The absorption of a small sphere of it in water has no strong, clear peak between 0.5 and 5 eV, but rises to 49 μm² per μm³ by 5 eV. The sphere's plasmon needs ε₁ near −3.5 and a small ε₂.", "From 2.70 eV to 2.93 eV, ε₁ is negative for one polarisation and positive for another, and that is the widest of several such stretches. But to count as hyperbolic it has to be larger in size than ε₂ in both, and no such range is 0.05 eV wide. Within that stretch it comes nearest at 2.85 eV, where ε is 0.77 + 11i across c and −0.75 + 11i along c."]}, "run_times": {"this_property": ["r²SCAN single point with independent-particle optics (8 atoms, 784 k-points, 94 bands, k·p interpolation between the k-points): 80 s on 4 vCPUs (AMD EPYC)."]}}